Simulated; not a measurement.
{"formula": "YAl3O6", "space_group": "C2/c", "property": "large polarons", "method": {"name": "r²SCAN, by Fröhlich's model and Feynman's solution of it, from the band masses, the Born charges and the vibrations at Γ", "program": "dft", "known_error": "In our tests on six simple semiconductors and halides, the electrons' coupling lay within 20% of the value that follows from measurements in five (listed by Devreese, arXiv:cond-mat/0004497) and was half of it in CuCl (whose measured phonon we took from memory), and holes, edges of d or f bands and compounds of Pb, Bi or Po weren't tested."}, "notes": ["Masses are in electron masses, at the polar phonons' energy from each band edge, and α is the Fröhlich coupling. The model leaves out short-range forces, which can trap a carrier whatever its α.", "Here k is in the reciprocal vectors of the cell that is given.", "The remaining notes are on the crystal's structure and ground state.", "The gap in r²SCAN is typically 20 to 30% too narrow, by our tests."], "caution": "Some of these results are doubtful; see the notes after them.", "values": {"electron_frohlich_coupling": 2.1, "electron_polaron_binding_meV": 166, "electron_polaron_mass_m_e": 0.78, "hole_frohlich_coupling": 5.61, "hole_polaron_binding_meV": null, "hole_polaron_mass_m_e": null, "mean_longitudinal_polar_phonon_meV": 77}, "structure": {"cell": {"a": 9.83, "b": 8.524, "c": 5.253, "beta": 104.29}, "sites": [["Y", "4e", 0, 0.1819, 0.25], ["Al", "4e", 0, 0.5869, 0.25], ["Al", "8f", 0.2141, 0.1011, 0.7844], ["O", "8f", 0.1015, 0.4113, 0.1199], ["O", "8f", 0.1255, 0.2711, 0.6566], ["O", "8f", 0.1399, -0.0329, 0.5326]], "relaxed_in": "r²SCAN", "starting_structure": "a calculated one from the Alexandria database"}, "ground_state": {"method": "r²SCAN", "program": "dft", "energy_above_hull_meV_per_atom": 42, "magnetic_order": "none"}, "notes_on_the_results": {"notes": ["ε∞ is 3.26 and ε₀ is 10.7, and 1/ε∞ − 1/ε₀, as a mean over directions, is 0.213. The longitudinal polar modes that screen most lie between 35 and 115 meV. One mean stands for them only roughly.", "Electrons, at Γ: the conductivity mass is 0.52, and α uses ⟨√m⟩² = 0.52. Summed over the polar modes, α is 2.10, and with a mean phonon of 77 meV the length √(ħ/2mω) is 9.8 Å. The polaron is bound by 166 meV, and its mass is 0.78.", "Holes, at the zone-boundary point k = (1, 0, 0): the conductivity mass is 3.2, and α uses ⟨√m⟩² = 3.7. Summed over the polar modes, α is 5.61, and with a mean phonon of 77 meV the length √(ħ/2mω) is 3.7 Å. The polaron is bound by 475 meV, and its mass is 33. With the band's anisotropy, the coupling is taken to add to the polaron's mass as α = 6.56 would in a round band. By direction and band, the masses run from about 1.6 to 7.2 or more, so one mass stands for them only roughly. The polaron's binding and mass count as no value, since so strongly coupled a carrier may well trap itself and hop, which a large polaron's model doesn't describe.", "The remaining notes are on the crystal's structure and ground state.", "The crystal's relaxation moved far from the starting structure."]}, "run_times": {"this_property": ["r²SCAN DFPT Γ-point phonons, permittivity and Born charges with their ground state (20 atoms, 48 k-points, further k-points of its own for the field's response): 58 s on 4 vCPUs (AMD EPYC 9R45).", "r²SCAN single point with band energies, 2 runs (20 atoms, 48 k-points, bands at 105 k-points): 6 to 10 s each on 16 vCPUs (AMD EPYC).", "Together these used 8.1 vCPU-minutes."]}}